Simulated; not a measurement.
{"formula": "CaCdSn2Se4", "space_group": "P2/m", "property": "point defect", "of": {"defect": "interstitial H"}, "method": {"name": "r²SCAN+rVV10 supercell at one k-point, searched from several starting structures in PBEsol, corrected for its size, and set against HSE06's band edges", "program": "VASP 6.6.1, with our DFT code for the band edges and the permittivity, and pydefect 0.10.1 for the correction", "known_error": "Hydrogen's levels were 0.07 eV from measured ones on average in eight semiconductors; formation energies were 0.5 eV off for Schottky and Frenkel pairs, nearly all in halides, and a like calculation of neutral oxygen vacancies was 0.8 eV off; those tests had no host whose gap r²SCAN closes."}, "notes": ["Charges from +1 to −1 were calculated, in a supercell of 48 atoms whose images lie 11.0 Å apart. There, at one mean-value k-point, away from Γ, VASP relaxed 13 defect structures with PBEsol, and then, with r²SCAN+rVV10, the best at each charge that the defect held. A relaxation stops, often at its first step in the second functional, once it is predicted to gain under 4 meV more in the first or 8 meV in the second, and that gain is counted. One that runs out of steps may have up to 50 meV left. The size correction (after Kumagai and Oba) uses a static permittivity of 91 to 124 by axis, from our DFT code's perturbation theory with r²SCAN. That functional gives this crystal next to no gap, so the permittivity is a rough one, from a coarse k-mesh that avoids the points of high symmetry, and with the response to a field in HSE06.", "H₂ is taken as no richer than at 1000 K and 1 bar, and all else is at 0 K.", "The values leave out spin–orbit coupling."], "caution": "Some of these results are doubtful; see the notes after them.", "structure": {"cell": {"a": 7.232, "b": 4.174, "c": 7.271, "beta": 109.65}, "sites": [["Ca", "1a", 0, 0, 0], ["Cd", "1e", 0.5, 0.5, 0], ["Sn", "1f", 0, 0.5, 0.5], ["Sn", "1g", 0.5, 0, 0.5], ["Se", "2m", 0.2599, 0, 0.764], ["Se", "2n", 0.2494, 0.5, 0.2411]], "relaxed_in": "r²SCAN+rVV10", "starting_structure": "a calculated one from the Alexandria database"}, "values": {"host_band_gap_eV": 0.27, "stable_charges": [1, -1], "transition_levels": [{"charges": "+1/-1", "above_valence_band_eV": 0.17, "below_conduction_band_eV": 0.1}], "formation_energy_with_fermi_level_at_valence_band_top_eV": {"+1": 1.57, "-1": 1.91}, "formation_energy_with_fermi_level_in_mid_gap_eV": 1.7, "growth_for_these_energies": {"favours_the_defect": "most", "chemical_potentials_from_elements_at_0_K_eV": {"H": -0.71}, "in_equilibrium_with": ["H₂ gas at 1000 K and 1 bar"]}}, "ground_state": {"method": "r²SCAN+rVV10", "program": "our DFT code", "energy_above_hull_meV_per_atom": 81, "magnetic_order": "none"}, "notes_on_the_results": {"notes": ["Aligned by the mean electrostatic potential, HSE06's valence-band top lies 0.16 eV below r²SCAN+rVV10's, and its conduction-band bottom 0.14 eV above r²SCAN+rVV10's, whose bands overlap by 0.03 eV with the supercell's settings. Since its bands meet or nearly do, r²SCAN+rVV10's edges needn't be the same states as HSE06's, so whatever rests on them is rough. Unless it is said below, a deep level stays put while those edges move, so its depth changes by that edge's shift.", "The level (+1/−1) takes more than one electron at once (negative U), and there the charge 0 lies 0.10 eV higher by a hydrogen-like estimate.", "At a charge of +1, it has 1 Se at 1.51 Å. At a charge of −1, it has 2 Sn at 2.03 Å and 1 Ca at 2.48 Å.", "The level (+1/−1) lies so near the conduction-band bottom that the charge −1 may not be stable. Only its likeliest places were calculated, so a lower one may have been missed. Only the nearest neighbours are listed, so longer bonds may be left out.", "The remaining notes are on the crystal's structure and ground state.", "The ground state's bands, in r²SCAN+rVV10, touch or overlap only slightly, and that functional can close a real gap."]}, "run_times": {"this_property": ["Our DFT code, r²SCAN single point, 2 runs (8 atoms): 12 s (48 k-points) and 30 s (200 k-points) on 4 vCPUs (Intel Xeon).", "Our DFT code, r²SCAN single point with band energies, 2 runs (8 atoms, 120 k-points): 12 s (bands at 193 k-points) and 49 s (bands at 951 k-points) on 16 vCPUs.", "Our DFT code, r²SCAN single point with band energies, 2 runs (8 atoms): 22 s (120 k-points, bands at 10 k-points) and 24 s (96 k-points, bands at 4 k-points) on 4 vCPUs (Intel Xeon).", "Our DFT code, HSE06 single point with band energies, 2 runs (8 atoms, 80 k-points): 1.9 min (bands at 2 k-points) and 3.8 min (bands at 5 k-points) on 16 vCPUs.", "Our DFT code, r²SCAN DFPT permittivity and Born charges with their ground state (8 atoms, 48 k-points): 2.9 min on 16 vCPUs (Intel Xeon).", "Our DFT code, HSE06 DFPT permittivity and Born charges with their ground state (8 atoms, 48 k-points): 14 min on 32 vCPUs (Intel Xeon).", "Our DFT code, r²SCAN DFPT Γ-point phonons with their ground state (8 atoms, 48 k-points): 8.3 min on 16 vCPUs (Intel Xeon).", "pydefect, finite-size charge corrections, 13 runs: 1 to 3 s each on 4 vCPUs (AMD EPYC), summing to 31 s.", "Its runs, timed or not, include those on the perfect crystal, and any on an element, but not those behind its hull of competing phases."]}}